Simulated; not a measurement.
{"formula": "Rb2GeS3", "space_group": "C2/m", "property": "surface energy and band edges", "of": {"face": "(2 0 -1)", "termination": "Rb, with S at 0.40 Å beneath it as cut"}, "method": {"name": "r²SCAN+rVV10 on a slab, with HSE06 for the band edges that are marked so", "program": "dft", "known_error": "In our tests on ten faces, ionisation energies were on average 0.4 eV off in HSE06 and 0.8 in r²SCAN, and up to 1.1 and 1.7 too low (MgO), and seven faces' affinities 0.3 and 0.4 eV off on average, and up to 0.9 and 1.2; the surface energy is untested."}, "notes": ["The cut breaks 11.0 Rb–S (3.24 to 3.36 Å) bonds per nm², for the two new faces together.", "The slab is bare and stoichiometric. A learned potential (PET-OMat) chose its cut and starting positions, from which r²SCAN+rVV10 relaxed it, with its middle held. A reconstruction may have been missed.", "The remaining notes are on the crystal's structure and ground state.", "The gap in r²SCAN+rVV10 is typically 20 to 30% too narrow, by our tests."], "caution": "The crystal's structure or ground state is in some doubt; see the notes after the results.", "values": {"surface_energy_J_per_m2": 0.28, "ionisation_energy_eV": 4.66, "electron_affinity_eV": 2.04, "ionisation_energy_hse06_eV": 5.11, "electron_affinity_hse06_eV": 1.72, "gap_at_face_eV": 2.63, "tensile_surface_stress_averaged_over_directions_N_per_m": 0.3, "outer_atoms_move_out_from_slab_middle_A": {"Rb": -0.4}}, "structure": {"cell": {"a": 13.328, "b": 6.864, "c": 9.581, "beta": 124.89}, "sites": [["Rb", "4i", 0.082, 0, 0.3626], ["Rb", "4i", 0.3059, 0, 0.1844], ["Ge", "4i", 0.3804, 0, 0.8144], ["S", "4g", 0, 0.2552, 0], ["S", "4i", 0.2035, 0, 0.7739], ["S", "4i", 0.3873, 0, 0.5949]], "relaxed_in": "r²SCAN+rVV10", "starting_structure": "a measured one from the Crystallography Open Database", "slab": {"atoms": 36, "thickness_A": 19.8, "surface_cell": {"a": 6.86, "b": 8.66, "gamma": 113.4}}}, "ground_state": {"method": "r²SCAN+rVV10", "program": "dft", "energy_above_hull_meV_per_atom": 0, "magnetic_order": "none"}, "notes_on_the_results": {"notes": ["The remaining notes are on the crystal's structure and ground state.", "Learned potentials relaxed some other structures of this formula and put them higher, and DFT didn't calculate them, so one may still be lower."]}, "run_times": {"this_property": ["The learned potential PET-OMat, first guess at the structure, which DFT may not use (12 atoms): 7 s on 4 vCPUs (Intel Xeon).", "The learned potential PET-OMat, screening and relaxations of candidate slabs, 3 runs (at most 128 atoms): from 40 s (1 face) to 4.5 min (14 faces) on 16 vCPUs, summing to 5.9 min.", "r²SCAN+rVV10 relaxation in a fixed cell, 6 runs (cell with vacuum): from 14 s (24 atoms, 6 k-points, 4 steps) to 31 s (36 atoms, 6 k-points, 5 steps) on 16 vCPUs (AMD EPYC), summing to 2.1 min.", "r²SCAN+rVV10 single point, 5 runs (9 k-points, cell with vacuum): from 11 s (24 atoms) to 17 s (36 atoms) on 16 vCPUs (AMD EPYC), summing to 65 s.", "r²SCAN+rVV10 single point, 7 runs: from 10 s (12 atoms, 36 k-points) to 24 s (24 atoms, 9 k-points, cell with vacuum) on 4 vCPUs (AMD EPYC), summing to 1.9 min.", "r²SCAN+rVV10 single point with band energies, 3 runs (36 atoms, 9 k-points, cell with vacuum): from 22 s (bands at 13 k-points) to 44 s (bands at 20 k-points) on 16 vCPUs (AMD EPYC), summing to 97 s.", "r²SCAN+rVV10 single point with band energies, 2 runs (12 atoms, bands at 1 k-point): 8 s (3×3×3 k-mesh) and 9 s (30 k-points) on 4 vCPUs (AMD EPYC).", "HSE06 single point with band energies (12 atoms, 30 k-points, bands at 2 k-points): 16 s on 16 vCPUs (AMD EPYC).", "HSE06 single point, 3 runs (24 atoms, 4 k-points, cell with vacuum): 21 to 32 s each on 16 vCPUs (AMD EPYC), summing to 83 s.", "Together these used 3.4 vCPU-hours.", "These runs were for 3 cuts of its faces together."]}}